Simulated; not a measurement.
{"formula": "C3H8N10O4", "space_group": "P-1", "property": "orbital make-up of the electronic states", "method": {"name": "r²SCAN+rVV10, with Löwdin's projections of the states", "program": "our DFT code", "known_error": "In our tests on 61 crystals, our DFT code and VASP agreed within 0.05 eV on a centre and 1 point on a share nine times in ten, but another choice of orbitals often changes a share by 10 to 60% of itself, and typically moves a centre by 0.1 eV, or by 0.3 for an early metal's d and 0.7 for a metal's p."}, "notes": ["Our DFT code projects the states on free atoms' orbitals, made orthogonal by Löwdin's method, and our own script averages over energy, so counts and shares are approximate.", "A shell's centre is the mean energy of the middle 80% of its filled states, over all its element's atoms, and its marks are the means around their 10% and 90% points. Its count includes its share of the bonds, so a formally empty shell has one too.", "What a shell has below the lowest energy that is counted, as in the 2s bands of N, O and F, is left out, so its count can be short.", "Energies are from the valence-band top, and states are counted down to −12 eV. A shell may have gaps between its marks, so its centre is a mean and needn't be a level. Weight in a distant band can pull a mark far out, and the centre too.", "The shares of the highest filled and the lowest empty state are means over any states that are degenerate with them. Those within 0.3 eV can differ, since a flatter band nearby can outweigh that state.", "The rest of the states lies in shells that aren't named, such as most elements' outer s, or in no orbital, as between the atoms."], "caution": "The crystal's structure or ground state is in some doubt; see the notes after the results.", "structure": {"cell": {"a": 6.36, "b": 8.482, "c": 8.711, "alpha": 101.81, "beta": 88.85, "gamma": 98.8}, "sites": [["C", "2i", 0.133, 0.2381, 0.0226], ["C", "2i", 0.2477, 0.627, 0.4982], ["C", "2i", 0.252, 0.7935, 0.5015], ["H", "2i", 0.1509, 0.8121, 0.8808], ["H", "2i", 0.1534, 0.7209, 0.0426], ["H", "2i", 0.1674, 0.0323, 0.271], ["H", "2i", 0.1531, 0.3265, 0.823], ["H", "2i", 0.1809, 0.2276, 0.3535], ["H", "2i", 0.4005, 0.2125, 0.1284], ["H", "2i", 0.4867, 0.2235, 0.8078], ["H", "2i", 0.5199, 0.4213, 0.8758], ["O", "2i", 0.2921, 0.0684, 0.5823], ["O", "2i", 0.3001, 0.3898, 0.5639], ["O", "2i", 0.3383, 0.6068, 0.7464], ["O", "2i", 0.4008, 0.9298, 0.7392], ["N", "2i", 0.0784, 0.7812, 0.9769], ["N", "2i", 0.1303, 0.1412, 0.2568], ["N", "2i", 0.1377, 0.6557, 0.2773], ["N", "2i", 0.1756, 0.5451, 0.3571], ["N", "2i", 0.1839, 0.8067, 0.3617], ["N", "2i", 0.2385, 0.3077, 0.9133], ["N", "2i", 0.2396, 0.1856, 0.1271], ["N", "2i", 0.2994, 0.5369, 0.6101], ["N", "2i", 0.3185, 0.9393, 0.6156], ["N", "2i", 0.4591, 0.3117, 0.9012]], "relaxed_in": "r²SCAN+rVV10", "starting_structure": "a measured one from the Crystallography Open Database"}, "values": {"filled_shells": {"C 2p": {"electrons_per_atom": 2.1, "centre_eV": -5.5, "lower_mark_eV": -9.7, "upper_mark_eV": -1.2}, "H 1s": {"electrons_per_atom": 0.5, "centre_eV": -6.93, "lower_mark_eV": -9.6, "upper_mark_eV": -2.3}, "O 2p": {"electrons_per_atom": 4.3, "centre_eV": -3.6, "lower_mark_eV": -8.5, "upper_mark_eV": -1.2}, "N 2p": {"electrons_per_atom": 3.2, "centre_eV": -4.73, "lower_mark_eV": -8.9, "upper_mark_eV": -0.4}}, "shares_within_0.3_eV_of_the_valence_band_top_percent": {"N 2p": 87, "H 1s": 5, "O 2p": 3, "C 2p": 1, "the rest": 4}, "shares_within_0.3_eV_of_the_conduction_band_bottom_percent": {"O 2p": 49, "N 2p": 41, "C 2p": 8, "the rest": 2}, "shares_of_the_highest_filled_state_percent": {"N 2p": 88, "H 1s": 5, "O 2p": 2, "C 2p": 1, "the rest": 4}, "shares_of_the_lowest_empty_state_percent": {"O 2p": 49, "N 2p": 40, "C 2p": 8, "the rest": 2}}, "ground_state": {"method": "r²SCAN+rVV10", "program": "our DFT code", "energy_above_hull_meV_per_atom": 493, "magnetic_order": "none"}, "notes_on_the_results": {"notes": ["The remaining notes are on the crystal's structure and ground state.", "The crystal's relaxation moved far from the starting structure.", "Its volume ends 9% smaller than in the measured structure from which it began. The calculation leaves out thermal and zero-point expansion.", "In our tests on crystals of molecules, so narrow a gap in r²SCAN+rVV10 was typically 25 to 40% narrower than HSE06's, which may itself be too narrow."]}, "run_times": {"this_property": ["Our DFT code, r²SCAN+rVV10 single point with density of states (50 atoms, 36 k-points, 441-point k-mesh for the density of states): 1.9 min on 16 vCPUs (AMD EPYC)."]}}